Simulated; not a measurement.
{"formula": "AgBO2", "space_group": "Cc", "property": "spin–orbit splittings at the band edges", "method": {"name": "r²SCAN with spin–orbit coupling", "program": "dft", "known_error": "In our tests on 11 semiconductors with no atom heavier than tellurium, r²SCAN's split-off energies were typically 5% under the measured ones (in Carrier and Wei, arXiv:cond-mat/0403409), while its gaps are usually too narrow, and its spin splittings have had only one test against measurement (Sakano et al., arXiv:1205.3005)."}, "notes": ["The bands, and so the gap, were made self-consistent with spin–orbit coupling, with no atom moved.", "Coordinates of k are in the reciprocal axes of the conventional cell.", "The remaining notes are on the crystal's structure and ground state.", "r²SCAN puts Cu's and Ag's filled d levels too high, so such a compound's gap is typically 0.8 to 1.5 eV too narrow, and can close."], "caution": "The crystal's structure or ground state is in some doubt; see the notes after the results.", "structure": {"cell": {"a": 4.271, "b": 12.303, "c": 4.412, "beta": 99.61}, "sites": [["Ag", "4a", 0, 0.2404, 0], ["B", "4a", 0.1449, 0.0494, 0.6109], ["O", "4a", 0.0839, 0.0366, 0.293], ["O", "4a", 0.2608, 0.1448, 0.7309]], "relaxed_in": "r²SCAN", "starting_structure": "a calculated one from the Open Quantum Materials Database"}, "values": {"r²SCAN_gap_without_the_coupling_eV": 1.69, "r²SCAN_gap_with_the_coupling_eV": 1.67, "valence_top_at": "near k = (0, 0.92, 0)", "conduction_bottom_at": "Γ", "valence_spin_splitting_meV": 5, "valence_spin_splitting_coefficient_α_eV_Å": 0.06, "conduction_spin_splitting_meV": 0, "conduction_spin_splitting_coefficient_α_eV_Å": "under 0.05"}, "ground_state": {"method": "r²SCAN", "program": "dft", "energy_above_hull_meV_per_atom": 63, "magnetic_order": "none"}, "notes_on_the_results": {"notes": ["Without the coupling, neither edge is a threefold level that lies clear of the other bands, so no split-off energy is given.", "Spins at the valence edge: the band's two branches lie 4.8 meV apart. The edge lies 0.043 Å⁻¹ from the zone-boundary point k = (0, 1, 0), where time reversal makes them meet, and 1.2 meV higher than the band there. Near that point they part by 2αk, with a linear coefficient α of 0.06 eV Å roughly across [3 0 −1] and next to nothing along it. The spins mix Rashba's pattern with Dresselhaus's. Their component along any one axis makes up at most 68% of their squared length, with each direction of k weighted by its splitting squared.", "Spins at the conduction edge: the band's two branches lie within 1 meV of each other. Near Γ they have no splitting that is linear in k, or one with a coefficient under 0.05 eV Å.", "The remaining notes are on the crystal's structure and ground state.", "Another structure of this formula, one from the Materials Project in space group Pbcn, lies 63 meV per atom below the crystal."]}, "run_times": {"this_property": ["r²SCAN+SOC single point with band energies (8 atoms, 80 k-points, with a search for the band edges): 36 s on 16 vCPUs (AMD EPYC)."]}}